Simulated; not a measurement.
{"formula": "Rb2K2V2O7", "space_group": "C2/m", "property": "relaxed structure and formation energy", "method": {"name": "r²SCAN", "program": "dft", "known_error": "On oxides and halides in our tests, it missed measured formation enthalpies by 0.07 eV per atom and volumes by 1% on average. Its competing phases and elements may have used any of our builds. Put on one zero, their energies agreed within 0.13 meV per atom in nine of ten, but about one magnetic run in fifty ended in another state."}, "notes": ["A learned potential took the relaxation's first steps, and DFT finished it. No distortion of lower symmetry was looked for, except any that an order of spins or orbitals brings, so the crystal may be unstable against one.", "The hull is built from a list of measured and predicted phases of these elements, in the same method. Most of those were relaxed by a learned potential and then loosely by DFT, which in a few left the potential's cell as it was.", "In our tests the cohesive energies of 22 transition metals missed by 0.4 eV per atom on average, and a compound carries its elements' errors in proportion.", "A label such as K1 counts that element's sites, in the structure's order.", "The formation energy is relative to bcc Rb, bcc K, bcc V and O₂ molecules.", "Our list of phases has no other structure of this formula, so none was compared.", "In a chromate or an alkali metal's vanadate, the gap in r²SCAN can be too wide, as four were by 15 to 23% in our tests."], "values": {"formation_energy_eV_per_atom": -2.474, "energy_above_hull_meV_per_atom": 0, "cohesive_energy_eV_per_atom": 4.97, "band_gap_eV": 3.89, "gap_is_direct": false, "least_direct_gap_eV": 3.96, "density_g_per_cm3": 3.27, "volume_Å3_per_atom": 18.1, "magnetic_order": "none", "dimensions_of_bonding": 3, "is_polar": false, "nearest_neighbours_Å": {"V–O": 1.68, "K–O": 2.62, "Rb–O": 2.86}, "neighbours": {"Rb": "10 O at 2.86 to 3.32 Å", "K1": "8 O (2 at 2.70, 4 at 3.00 and 2 at 3.13 Å) [KO₈ hexagonal bipyramid]", "K2": "6 O (4 at 2.62 and 2 at 3.07 Å) [KO₆ octahedron, uneven bonds, angles 84 to 96°]", "V": "4 O (3 at 1.68 and 1 at 1.81 Å) [VO₄ tetrahedron, angles 106 to 113°]", "O1": "2 V at 1.81 Å (180° apart), 2 Rb at 3.12 Å and 2 K at 3.13 Å", "O2": "1 V at 1.68 Å, 2 K at 2.70 and 3.07 Å and 3 Rb (1 at 3.24 and 2 at 3.32 Å)", "O3": "1 V at 1.68 Å, 2 K at 2.62 and 3.00 Å and 3 Rb (1 at 2.86, 1 at 3.07 and 1 at 3.26 Å)"}, "shortest_distances_of_other_pairs_Å": {"Rb–V": 3.42, "K–V": 3.62, "V–V": 3.63, "Rb–K": 3.65, "K–K": 3.69}, "lowest_mixture_of_other_formulas": [{"formula": "Rb3KV2O7", "space_group": "C2/m", "share_of_atoms": 0.667, "formation_energy_eV_per_atom": -2.472, "structure_is_from": "OQMD"}, {"formula": "K4V2O7", "space_group": "C2/m", "share_of_atoms": 0.333, "formation_energy_eV_per_atom": -2.468, "structure_is_from": "the Materials Project"}], "energy_above_that_mixture_meV_per_atom": -3}, "structure": {"cell": {"a": 10.415, "b": 6.255, "c": 7.39, "beta": 102.14}, "sites": [["Rb", "4i", 0.3271, 0, 0.2976], ["K", "2a", 0, 0, 0], ["K", "2c", 0, 0, 0.5], ["V", "4i", 0.3656, 0, 0.7991], ["O", "2b", 0, 0.5, 0], ["O", "4i", 0.2164, 0, 0.8531], ["O", "8j", 0.1139, 0.2799, 0.3227]], "relaxed_in": "r²SCAN", "before_relaxation": {"source": "a calculated one, made by putting other elements into a structure from the Materials Project or the Crystallography Open Database and relaxing it with the learned potential PET-OMat", "space_group": "C2/m", "cell": {"a": 10.693, "b": 6.408, "c": 7.498, "beta": 101.74}, "sites": [["Rb", "4i", 0.324, 0, 0.2992], ["K", "2a", 0, 0, 0], ["K", "2c", 0, 0, 0.5], ["V", "4i", 0.367, 0, 0.7999], ["O", "2b", 0, 0.5, 0], ["O", "4i", 0.2185, 0, 0.8537], ["O", "8j", 0.1126, 0.2804, 0.3228]]}}, "notes_on_the_results": {"notes": ["Through its 4 O, V shares a corner with 1 V (V–O–V 180°). That count leaves out Rb and K.", "The relaxed crystal is itself among the listed phases, one from OQMD.", "No moments survive from a start with parallel spins.", "The band gap is indirect, from Γ to the zone-boundary point k = (1, 0, 0). The least direct gap lies at Γ. Here k is in the reciprocal axes of the conventional cell."]}, "run_times": {"relaxation_and_ground_state": ["r²SCAN single point, 2 runs (13 atoms): 17 s (36 k-points, spin-polarised) and 20 s (180 k-points) on 4 vCPUs (Intel Xeon).", "r²SCAN relaxation (13 atoms, 36 k-points, 6 steps): 16 s on 4 vCPUs (Intel Xeon).", "r²SCAN single point with band energies (13 atoms, 45 k-points, bands at 90 k-points): 6 s on 16 vCPUs (AMD EPYC).", "r²SCAN single point with band energies (13 atoms, 45 k-points, bands at 10 k-points): 13 s on 4 vCPUs (Intel Xeon).", "Together these used 6.0 vCPU-minutes."]}}